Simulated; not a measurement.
{"formula": "Si(PO4)(OH)", "space_group": "C2/c", "property": "large polarons", "method": {"name": "r²SCAN, by Fröhlich's model and Feynman's solution of it, from the band masses, the Born charges and the vibrations at Γ", "program": "dft", "known_error": "In our tests on six simple semiconductors and halides, the electrons' coupling lay within 20% of the value that follows from measurements in five (listed by Devreese, arXiv:cond-mat/0004497) and was half of it in CuCl (whose measured phonon we took from memory), and holes, edges of d or f bands and compounds of Pb, Bi or Po weren't tested."}, "notes": ["Masses are in electron masses, at the polar phonons' energy from each band edge, and α is the Fröhlich coupling. The model leaves out short-range forces, which can trap a carrier whatever its α.", "Here k is in the reciprocal vectors of the cell that is given.", "The remaining notes are on the crystal's structure and ground state.", "The gap in r²SCAN is typically 20 to 30% too narrow, by our tests."], "structure": {"cell": {"a": 6.854, "b": 6.91, "c": 6.86, "beta": 119.65}, "sites": [["H", "4e", 0, 0.5248, 0.25], ["Si", "4c", 0.25, 0.25, 0], ["P", "4e", 0, 0.12, 0.25], ["O", "4e", 0, 0.6655, 0.25], ["O", "8f", 0.1022, 0.2566, 0.1504], ["O", "8f", 0.1793, 0.0089, 0.9317]], "relaxed_in": "r²SCAN", "starting_structure": "a calculated one from the Materials Project"}, "values": {"electron_frohlich_coupling": 2.67, "electron_polaron_binding_meV": 209, "electron_polaron_mass_m_e": 0.83, "hole_frohlich_coupling": 5.49, "hole_polaron_binding_meV": 457, "hole_polaron_mass_m_e": null, "mean_longitudinal_polar_phonon_meV": 75}, "ground_state": {"method": "r²SCAN", "program": "dft", "energy_above_hull_meV_per_atom": 16, "magnetic_order": "none"}, "notes_on_the_results": {"notes": ["ε∞ is 2.78 and ε₀ is too large to be sure of, and 1/ε∞ − 1/ε₀, as a mean over directions, is 0.265. The longitudinal polar modes that screen most lie between 17 and 157 meV. One mean stands for them only roughly.", "Electrons, at Γ: the conductivity mass is 0.48, and α uses ⟨√m⟩² = 0.48. Summed over the polar modes, α is 2.67, and with a mean phonon of 75 meV the length √(ħ/2mω) is 10.2 Å. The polaron is bound by 209 meV, and its mass is 0.83.", "Holes, at the zone-boundary point k = (0.5, 0.5, −0.5): the conductivity mass is 1.9, and α uses ⟨√m⟩² = 2.1. Summed over the polar modes, α is 5.49, and with a mean phonon of 77 meV the length √(ħ/2mω) is 4.8 Å. The polaron is bound by 457 meV, and its mass is 18. With the band's anisotropy, the coupling is taken to add to the polaron's mass as α = 6.42 would in a round band. By direction and band, the masses run from about 1.3 to 5.5 or more, so one mass stands for them only roughly. The polaron's mass counts as no value, since at so strong a coupling it rises steeply with any error in α, and the carrier may trap itself. Another valley at Γ, 0.10 eV further from the gap, is left out.", "The remaining notes are on the crystal's structure and ground state.", "The crystal's relaxation began in space group P2_1/c with 32 atoms in the primitive cell, and ended within 0.03 Å of the higher symmetry of space group C2/c."]}, "run_times": {"this_property": ["r²SCAN DFPT Γ-point phonons, permittivity and Born charges with their ground state (16 atoms, 64 k-points, further k-points of its own for the field's response): 21 s on 16 vCPUs (Intel Xeon).", "r²SCAN single point with band energies, 2 runs (16 atoms, 64 k-points): 7 s (bands at 105 k-points) and 8 s (bands at 189 k-points) on 16 vCPUs (AMD EPYC).", "r²SCAN single point with band energies, 2 runs (16 atoms, 64 k-points, bands at 5 k-points): 5 s each on 4 vCPUs (Intel Xeon).", "Together these used 10 vCPU-minutes."]}}